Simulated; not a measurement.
{"property": "core-level binding energies and their shifts (XPS)", "molecule": "Ni(CO)4", "molecule_name": "tetracarbonylnickel", "structure_from": "One conformer of a single free molecule, which r²SCAN+rVV10 in our DFT code relaxed from the learned potential OrbMol's. Some such vapours are largely dimers, and some of these compounds may never have been made.", "series": ["Core levels of the metal carbonyls, as free molecules, changing the metal", "Core levels of compounds of Ni, as free molecules, changing the ligands"], "definition": "A binding energy is the energy that takes one electron out of that atom's core shell, with the other electrons relaxed and the nuclei held, as in the main line of an X-ray photoelectron spectrum (XPS). It counts from the vacuum level. A shift is this line less the other, so that a positive one is a higher binding energy. Its initial-state part is the change in the depth of the shell's Kohn–Sham level without a hole, and its final-state part is the rest, which is negative where the hole is better screened. Satellites, multiplets and vibrations are left out.", "method": "Plane-wave PAW DFT in VASP 6.6.1, in r²SCAN, HSE06, RPBE and PBEsol, all on that one structure, with a cutoff of 450 eV, real-space projectors, Gaussian smearing of 0.05 eV and a cube 15 Å wide, with the Coulomb kernel cut off. The PAW files are Ni, C and O. Each energy is the difference of two self-consistent total energies, with and without the hole (ΔSCF). The hole is spherical and has no spin, and the rest of the core is frozen. The runs have no spin. The electron leaves the molecule. With a hole the bands' fillings are held, with few or no empty bands, so VASP's warnings of too few bands and of their order are expected. The energy is minimised until a step gains under 3 meV, or for at most 40 steps (twice, if those still gain over 30), in PBEsol from the ground state's orbitals, and then in each other functional from the last one's. That aims at the state which grows out of the ground state, though where the hole pulls an empty level down, electrons can drift into it. Charges are Bader's, from critic2, and count the hole's own. They're only a rough guide to a shift, since a hole makes its atom's basin swell, and the border between two atoms of one element moves easily.", "scale": "The calculation gives only differences, so each functional is made to match one measured line of each element, which no shift depends on: Ni 2p3/2 at 852.8 eV from the Fermi level in NiAl (as given by Hsu et al., 1988), with HSE06 made to match r²SCAN on Ni(CO)4 gas instead; C 1s at 290.84 eV in CH4 gas (as given by Wang and Chong, 2025); O 1s at 539.9 eV in H2O gas (as given by Ozaki et al., 2016). ", "known_errors": "Our lab check was on free molecules. r²SCAN missed 90 measured shifts between two gases or two atoms of one by 0.14 eV on average, or 7% of their mean size (HSE06 by 0.16 eV, RPBE by 0.21 eV and PBEsol by 0.17 eV), and by 0.8 at most, and had the right sign in 86 of the 86 of 0.2 eV or more. That met our own marks. It didn't cover all of this molecule's elements. A transition metal's own line in a compound is less sure: r²SCAN missed 6 measured shifts of Ti, Cr, Fe and Co between gases by 0.45 eV on average, or 18% (HSE06 by 0.30 eV). The scale of Ni is set in a metallic crystal, and carries over to other materials less well. On such scales r²SCAN's binding energies of gases were off from measurements by -0.1 to +0.1 eV for Sn, -1.2 to -0.3 eV for Ti, -1.1 to -0.3 eV for Cr, +0.3 to +0.4 eV for Fe and +0.2 to +0.9 eV for Co (at most 0.3%), and no other element was tested. A distance between such a line and another element's has that error too, and shifts between like compounds should be surer. On the molecules by which we chose the PAW files, r²SCAN's shifts differed on average from those of all-electron PySCF, whose whole core relaxes, by 0.08 eV for Ni (8%; 3 molecules; 0.23 eV in the final-state part alone), 0.05 eV for C (1%; 10 molecules; 0.03 eV in the final-state part alone) and 0.03 eV for O (2%; 8 molecules; 0.05 eV in the final-state part alone). A line also depends on its structure: bonds 0.02 Å shorter moved one molecule's Hf 4f by 0.22 eV.", "second_code": "PySCF repeated the shifts on the same structures, also with a spherical hole that has no spin, but always in the line's own shell, and with the whole core relaxed. Its r²SCAN has all electrons, scalar relativity (X2C), and Dyall's triple-zeta basis, with its core functions on the hole's atom. That missed 84 of our check's measured shifts by 0.14 eV on average, or 7%, where VASP's r²SCAN missed them by 0.13.", "lines": [{"line": "Ni 2p3/2", "atom": "Ni1", "which_is": "Ni bonded to 4 C", "atoms_like_it_with_itself": 1, "bond_lengths_ang": {"C": [1.79, 1.79, 1.79, 1.79]}, "binding_energy_eV": {"r²SCAN": 861.82, "HSE06": 861.82, "RPBE": 861.64, "PBEsol": 861.77}, "in_r²SCAN": {"bader_charge_without_and_with_the_hole_e": [0.51, 0.61]}}, {"line": "C 1s", "atom": "C2", "which_is": "C bonded to O and Ni", "atoms_like_it_with_itself": 4, "bond_lengths_ang": {"O": [1.14], "Ni": [1.79]}, "binding_energy_eV": {"r²SCAN": 294.02, "HSE06": 294.38, "RPBE": 293.67, "PBEsol": 294.01}, "shifts": [{"from": "free CH4's C bonded to 4 H", "eV": {"r²SCAN": 3.18, "HSE06": 3.54, "RPBE": 2.83, "PBEsol": 3.17}, "initial-state_part_in_r²SCAN_eV": 4.19, "final-state_part_in_r²SCAN_eV": -1.01}], "that_shift_in_PySCF": {"eV": {"r²SCAN": 3.14}}, "in_r²SCAN": {"bader_charge_without_and_with_the_hole_e": [1.02, 0.53]}}, {"line": "O 1s", "atom": "O3", "which_is": "O bonded to C", "atoms_like_it_with_itself": 4, "bond_lengths_ang": {"C": [1.14]}, "binding_energy_eV": {"r²SCAN": 540.29, "HSE06": 540.3, "RPBE": 540.08, "PBEsol": 540.31}, "shifts": [{"from": "free H2O's O bonded to 2 H", "eV": {"r²SCAN": 0.39, "HSE06": 0.4, "RPBE": 0.18, "PBEsol": 0.41}, "initial-state_part_in_r²SCAN_eV": 2.55, "final-state_part_in_r²SCAN_eV": -2.16}], "that_shift_in_PySCF": {"eV": {"r²SCAN": 0.36}}, "in_r²SCAN": {"bader_charge_without_and_with_the_hole_e": [-1.14, -0.66]}}], "agreement_of_the_functionals": {"shifts_whose_sign_they_agree_on": 2, "shifts_whose_sign_they_disagree_on": 0, "their_mean_span": "0.47 eV, or 26% of the shifts' mean size"}, "structure": {"about": "In Å. The atoms with lines are numbered.", "atoms": ["Ni1 0.00 0.00 0.00", "C2 0.71 -0.72 1.48", "O3 1.82 2.04 -1.06", "C -0.24 -1.28 -1.24", "O -0.40 -2.09 -2.02", "C -1.58 0.75 0.40", "O -2.58 1.23 0.66", "O 1.16 -1.18 2.42", "C 1.11 1.25 -0.65"]}, "run_times": ["a molecule's ground state and core hole in PySCF, in r²SCAN, 3 runs (9 atoms): 161 to 220 s each on 16 vCPUs (AMD EPYC, Intel Xeon)."]}